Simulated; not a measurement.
{"formula": "La2NpPuN6", "space_group": "P2_1/c", "property": "refractive index and optical absorption", "method": {"name": "r²SCAN by independent particles, moved to HSE06's gap, without excitons, local fields, phonons or spin–orbit coupling", "program": "dft", "known_error": "In our test on PbTe, whose gap spin–orbit coupling nearly closes, this method falsely made it a solar cell of 28% efficiency."}, "notes": ["Spin–orbit coupling, which is left out, splits a partly filled f shell, and may change the gap and this spectrum markedly.", "The onsets share the error of HSE06's gap. We have no test on such magnets, and in our tests on four magnetic dioxides of actinides HSE06 missed the measured gap by 0.3 eV on average.", "The remaining notes are on the crystal's structure and ground state.", "A partly filled 5f shell has several states in r²SCAN, and a calculation can end in one that is up to 0.1 eV per atom above the lowest, with another gap and another ranking of the magnetic orders.", "The ground state's moments on neptunium and plutonium are the spins alone, without the orbital moments that spin–orbit coupling brings. The real moments on neptunium and plutonium, and their order, may be quite different, or they may vanish.", "r²SCAN puts the filled 5f levels of neptunium and plutonium too high and the empty ones too low, so the real gap may be much wider than r²SCAN's.", "The ground state's two gaps alone don't show whether spin–orbit coupling has inverted the bands.", "With spin–orbit coupling a gap in r²SCAN is usually too narrow, unless the bands are inverted, so it needn't be nearer the real one than the gap without.", "r²SCAN can choose the wrong magnetic order, or give one to a crystal that really has none."], "caution": "Some of these results are doubtful; see the notes after them.", "values": {"refractive_index_at_long_wavelengths": 2.96, "electronic_permittivity": 8.77, "refractive_index_at_589_nm": 3.37, "refractive_index_at_589_nm_by_polarisation": {"at 48° from c": 3.26, "along b": 3.33, "at 14° from a": 3.51}, "birefringence_at_long_wavelengths": 0.2, "birefringence_at_589_nm": 0.247, "abbe_number": null, "onset_of_direct_absorption_at_1_per_μm_eV": 2.15, "onset_above_band_gap_eV": 0.14, "onset_of_direct_absorption_at_10_per_μm_eV": 2.6, "direct_absorption_at_589_nm_per_μm": 0.27, "efficiency_of_an_ideal_solar_cell_0.5_μm_thick_by_direct_absorption_percent": 18.0}, "structure": {"cell": {"a": 5.876, "b": 6.05, "c": 10.206, "beta": 123.99}, "sites": [["La", "4e", 0.2612, 0.0462, 0.7556], ["Np", "2a", 0, 0, 0], ["Pu", "2d", 0.5, 0, 0.5], ["N", "4e", 0.1407, 0.0263, 0.2338], ["N", "4e", 0.2889, 0.6847, 0.0482], ["N", "4e", 0.3245, 0.1946, 0.0425]], "relaxed_in": "r²SCAN", "starting_structure": "a calculated one from the Alexandria database"}, "ground_state": {"method": "r²SCAN", "program": "dft", "energy_above_hull_meV_per_atom": 13, "magnetic_order": "antiferromagnetic", "kind_of_order_is_decided_in_this_method": false}, "notes_on_the_results": {"notes": ["Spin–orbit coupling takes much of r²SCAN's gap, so this spectrum, which lacks it, may be far from the real one.", "Every transition is moved up by 1.10 eV, which makes the least direct gap 2.01 eV, as in HSE06. That is also its band gap.", "The transition across r²SCAN's least direct gap, at Γ, is forbidden or nearly so: its Kane energy 2|p|²/m is under 0.01 eV. No transition at that point up to 3.0 eV higher has a mean Kane energy of 1 eV.", "The polarisations' onsets lie close together: their spread, from where one reaches 1 per μm to where all do, is 0.03 eV.", "Up to 9 eV, the mean ε₂, smoothed by 0.1 eV, has a peak of 9.5 at 6.7 eV.", "Light of 589 nm lies above the direct gap, so the index there is the real part of a complex one, which we haven't tested and which can change fast with the wavelength. The mean index rises by 0.5002 from 656 to 486 nm, for an Abbe number of 4.7, which doesn't count, since the crystal absorbs at or near those wavelengths.", "Sunlight (AM1.5G) offers 14.3 mA/cm² above the band gap of 2.01 eV, of which a film 500 nm thick on a mirror, with no reflection at its front, absorbs 11.5. With only the radiative loss of a perfect absorber with that gap, a film's efficiency would be 18.0%. That is as uncertain as the absorption near the edge.", "The shift exceeds the gap that it corrects, so the strength of the absorption near the edge is uncertain. Where that absorption is strong, the index is uncertain too, even at long wavelengths. In a magnet one shift for all transitions is crude, and those within an ion's own shell, which colour many such crystals, are missing. With Np and Pu, spin–orbit coupling could lower the edge by anything from almost nothing to about 1.2 eV, and no value from this spectrum is corrected for that. If p, d or f levels of Np and Pu form a band edge, spin–orbit coupling mixes them, which can brighten a weak or forbidden transition, though not one that parity forbids. r²SCAN misplaces the f levels of La, Np and Pu, so the transitions from or to them are unreliable.", "The remaining notes are on the crystal's structure and ground state.", "The magnetic order is undecided, since the lowest states are too close to rank with confidence.", "The gap depends on the order: in r²SCAN and on the same k-points, another state, with a net moment of 1.0 μB per formula unit, has a gap that is 0.18 eV narrower."]}, "run_times": {"this_property": ["HSE06 single point with band energies, 2 runs (20 atoms, 24 k-points, bands at 7 k-points, spin-polarised): 12 to 16 min each on 16 vCPUs (Intel Xeon).", "PBEsol+U single point, 2 runs (20 atoms, 8 k-points, spin-polarised): 63 to 74 s each on 4 vCPUs (Intel Xeon).", "PBEsol+U search for the lowest filling of the orbitals (20 atoms, 8 k-points, spin-polarised, light settings): 2.6 min on 4 vCPUs (Intel Xeon).", "r²SCAN single point with independent-particle optics, 2 runs (20 atoms, 126 k-points, spin-polarised): 3.3 min (1 k-point for the optics, 123 empty bands) and 64 min (160 empty bands, k·p interpolation between the k-points) on 16 vCPUs (Intel Xeon).", "Together these used 26 vCPU-hours."]}}